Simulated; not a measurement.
{"formula": "Cu2TeSe3", "space_group": "Cc", "property": "Seebeck coefficient against doping and temperature", "of": {"carriers": "electrons"}, "method": {"name": "Boltzmann equation at a constant relaxation time, on HSE06's bands with spin–orbit coupling, as our own script fitted them to its levels and r²SCAN's", "program": "The DFT code and BoltzTraP2 26.3.1", "known_error": "In our tests on 16 doped crystals with gaps under 1 eV in r²SCAN, it missed 66 measured coefficients by 20 μV/K in the median, and nine in ten by under 70."}, "notes": ["BoltzTraP2 interpolated the bands from 509 k-points that symmetry leaves distinct, and misses further points near the edges by about 3 meV.", "Each mass is that of one parabolic band with as many electrons and the same conductivity or Seebeck coefficient. Those are of the electrons alone, and count the undoped crystal's own among them.", "The values without an axis are for grains of all orientations side by side. In so low a symmetry the axes are the conductivity's principal ones, which are found anew at each doping and temperature.", "While one sign of carrier conducts, the coefficient depends on how the relaxation time changes with energy, and not on its length. The second set of values has scattering in proportion to the density of states, which in doped crystals missed measurements by more, nearly always falling short, and sometimes had the wrong sign.", "Doping only moves the Fermi level in the static crystal's bands, which is crude at 10²¹ per cm³. Phonon drag and polarons are left out, and whether the crystal can be so doped or so heated isn't calculated.", "The remaining notes are on the crystal's structure and ground state.", "r²SCAN puts Cu's and Ag's filled d levels too high, so such a compound's gap is typically 0.6 to 1.1 eV too narrow, and can close."], "caution": "Some of these results are doubtful; see the notes after them.", "values": {"net_doping_per_cm3": [1e+18, 1e+19, 1e+20, 1e+21], "seebeck_coefficient_microvolt_per_K": {"300 K": [-419, -230, -100, -45], "600 K": [-553, -358, -191, -85], "900 K": [-510, -446, -262, -119]}, "seebeck_coefficient_with_scattering_by_density_of_states_microvolt_per_K": {"300 K": [-352, -165, -22, 13], "600 K": [-451, -256, -80, 18], "900 K": [-486, -329, -142, -6]}, "seebeck_coefficient_by_axis_microvolt_per_K": {"best conducting": {"300 K": [-424, -235, -109, -49], "600 K": [-566, -372, -205, -82], "900 K": [-505, -453, -268, -111]}, "second": {"300 K": [-414, -224, -94, -40], "600 K": [-542, -348, -181, -85], "900 K": [-506, -436, -254, -122]}, "third": {"300 K": [-418, -229, -92, -41], "600 K": [-543, -348, -180, -94], "900 K": [-530, -444, -263, -136]}}, "conductivity_over_relaxation_time_1e18_per_ohm_m_s": {"300 K": [0.052, 0.51, 4.4, 22], "600 K": [0.04, 0.4, 3.5, 19], "900 K": [0.034, 0.28, 2.6, 17]}, "conductivity_over_relaxation_time_by_axis_1e18_per_ohm_m_s": {"best conducting": {"300 K": [0.063, 0.63, 5.7, 36], "600 K": [0.053, 0.52, 4.7, 30], "900 K": [0.047, 0.38, 3.6, 25]}, "second": {"300 K": [0.06, 0.58, 4.7, 20], "600 K": [0.044, 0.43, 3.6, 18], "900 K": [0.035, 0.29, 2.6, 16]}, "third": {"300 K": [0.033, 0.32, 2.7, 10], "600 K": [0.024, 0.24, 2.0, 10], "900 K": [0.02, 0.16, 1.5, 9.4]}}, "undoped_seebeck_coefficient_microvolt_per_K": {"600 K": -147, "900 K": -32}, "undoped_seebeck_coefficient_with_scattering_by_density_of_states_microvolt_per_K": {"600 K": -614, "900 K": -366}, "undoped_seebeck_coefficient_by_axis_microvolt_per_K": {"best conducting": {"600 K": -44, "900 K": 0}, "second": {"600 K": -195, "900 K": -33}, "third": {"600 K": -332, "900 K": -121}}, "undoped_conductivity_over_relaxation_time_1e18_per_ohm_m_s": {"600 K": 0.0004, "900 K": 0.019}, "undoped_conductivity_over_relaxation_time_by_axis_1e18_per_ohm_m_s": {"best conducting": {"600 K": 0.00058, "900 K": 0.027}, "second": {"600 K": 0.00042, "900 K": 0.019}, "third": {"600 K": 0.00021, "900 K": 0.0099}}, "undoped_carriers_of_each_sign_per_cm3": {"600 K": 6000000000000000.0, "900 K": 3.6e+17}, "fermi_level_above_the_conduction_band_bottom_eV": {"300 K": [-0.06, 0.01, 0.12, 0.29], "600 K": [-0.19, -0.07, 0.07, 0.26], "900 K": [-0.36, -0.19, 0.0, 0.23]}, "conductivity_mass_in_electron_masses": {"300 K": [0.54, 0.55, 0.64, 1.3], "600 K": [0.7, 0.71, 0.82, 1.4], "900 K": [1.0, 1.0, 1.1, 1.7]}, "seebeck_mass_in_electron_masses": {"300 K": [0.56, 0.57, 0.77, 1.5], "600 K": [0.79, 0.81, 0.96, 1.5], "900 K": [1.1, 1.1, 1.2, 1.5]}, "highest_power_factor_over_relaxation_time_1e10_W_per_m_K2_s": {"300 K": 5.4, "600 K": 16, "900 K": 25}, "doping_at_that_power_factor_per_cm3": {"300 K": 5e+20, "600 K": 4e+20, "900 K": 6e+20}, "seebeck_coefficient_at_that_power_factor_microvolt_per_K": {"300 K": -62, "600 K": -119, "900 K": -151}, "with_a_coefficient_of_at_least_100_microvolt_per_K": {"highest_power_factor_over_relaxation_time_1e10_W_per_m_K2_s": {"300 K": 4.3}, "doping_at_that_power_factor_per_cm3": {"300 K": 1e+20}, "seebeck_coefficient_at_that_power_factor_microvolt_per_K": {"300 K": -101}}, "gap_of_these_bands_eV": 0.97}, "structure": {"cell": {"a": 6.773, "b": 11.558, "c": 7.581, "beta": 109.39}, "sites": [["Cu", "4a", 0, 0.0588, 0], ["Cu", "4a", 0.0455, 0.2601, 0.5172], ["Te", "4a", 0.0082, 0.3677, 0.9713], ["Se", "4a", 0.3646, 0.0604, 0.0403], ["Se", "4a", 0.406, 0.3965, 0.1572], ["Se", "4a", 0.4131, 0.2849, 0.6814]], "relaxed_in": "r²SCAN", "starting_structure": "a calculated one from the Alexandria database"}, "ground_state": {"method": "r²SCAN", "program": "dft", "energy_above_hull_meV_per_atom": 57, "magnetic_order": "none"}, "notes_on_the_results": {"notes": ["The bands are r²SCAN's, corrected by a fit to HSE06's own levels at 50 k-points. Near the edges the fit misses a point that is left out of it by about 10 meV, on average.", "The bands have a gap of 0.97 eV, against a gap of 0.42 eV in r²SCAN with spin–orbit coupling. HSE06 was made self-consistent on a thin k-mesh, which can widen a narrow gap by about 0.05 eV.", "Within 0.3 eV of their bottom, the conduction bands have minima at a point near k = (0.25, 1, 0.32) (2 valleys, in one spin–orbit branch), at a point near k = (0.72, 0, −0.32) (2 valleys, in one spin–orbit branch, 0.11 eV higher), at the zone-boundary point k = (0, 1, 0) (one valley, in one spin–orbit branch, 0.22 eV higher) and at a point near k = (0.57, 0.01, −0.62) (2 valleys, 0.23 eV higher). Here k is in the reciprocal axes of the conventional cell. Near the valence band's top the fit misses one of HSE06's own levels by 25 meV. Valleys with a barrier of under 15 meV between them count as one. Where the coupling parts the spins, a valley that is named for a point may lie beside it.", "The undoped crystal's own electrons and holes change the coefficient by 10 μV/K or more up to 10¹⁸ per cm³ at 900 K, and the second set's often at heavier doping and lower temperature too. Those values hang on the gap, and on giving electrons and holes the same relaxation time.", "The undoped values hang on the gap, and the coefficient above all on the assumption that electrons and holes have the same relaxation time. At 600 K they hold only for a perfect crystal, since a real one's defects can outnumber so few carriers. At 300 K the gap is too wide for the sums to give them.", "The highest power factor is sought among the dopings of 10¹⁷ to 10²¹ per cm³ that give the coefficient the carriers' own sign, and leave the Fermi level within 0.5 eV of the gap. At 300 K its coefficient is under 100 μV/K in size, so the carriers' own conduction of heat would leave a poor thermoelectric."]}, "run_times": {"this_property": ["r²SCAN+SOC single point with band energies, 12 runs (12 atoms, 84 k-points): from 52 s (bands at 8 k-points) to 2.1 min (bands at 61 k-points) on 16 vCPUs (Intel Xeon), summing to 20 min.", "Gaussian-process model of a hybrid's correction to the bands, 4 runs: 4 to 6 s each on 4 vCPUs (Intel Xeon), summing to 20 s.", "HSE06+SOC single point with band energies, 6 runs (12 atoms, 18 k-points, light settings): from 2.8 min to 5.0 min (both of those: bands at 6 k-points) on 32 vCPUs (Intel Xeon), summing to 22 min.", "BoltzTraP2, band interpolation and Boltzmann transport (12 atoms, 20 bands, 509 irreducible k-points): 8 s on 4 vCPUs (Intel Xeon).", "BoltzTraP2, band interpolation and search for valleys (12 atoms, 20 bands, 509 irreducible k-points): 4 s on 4 vCPUs (Intel Xeon).", "Together these used 17 vCPU-hours."]}}